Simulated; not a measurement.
{"formula": "Y3Sc2Al3O12", "space_group": "Ia-3d", "property": "relaxed structure and ground state", "method": {"name": "revPBE+D3", "program": "dft", "in_general": "The crystal is relaxed with density functional theory in a plane-wave PAW code, using revPBE+D3, with spin. That is revPBE, a GGA functional, with the D3(BJ) correction for dispersion forces. DFT starts from a learned potential's guess (PET-MAD or PET-OMat) where that lies near the starting structure, and from the starting structure too where the guess goes far. A few collinear magnetic orders are tried wherever a moment survives, and the relaxation keeps the starting symmetry unless such an order lowers it. All this is at 0 K, for perfectly ordered crystals, without zero-point energy, spin–orbit coupling or a Hubbard U."}, "values": {"volume_Å3_per_atom": 11.74, "density_g_per_cm3": 4.45, "formation_energy_eV_per_atom": -3.386, "band_gap_eV": 4.53, "least_direct_gap_eV": 4.53, "magnetic_order": "none"}, "structure": {"cell": {"a": 12.337}, "sites": [["Y", "24c", 0.125, 0, 0.25], ["Sc", "16a", 0, 0, 0], ["Al", "24d", 0.375, 0, 0.25], ["O", "96h", 0.0314, 0.0576, 0.6566]], "relaxed_in": "revPBE+D3", "starting_structure": "a calculated one from the Materials Project", "before_relaxation": {"space_group": "Ia-3d", "cell": {"a": 12.447}, "sites": [["Y", "24c", 0.125, 0, 0.25], ["Sc", "16a", 0, 0, 0], ["Al", "24d", 0.375, 0, 0.25], ["O", "96h", 0.0313, 0.0565, 0.6568]]}}, "notes_on_the_results": {"notes": ["Relaxed Y₃Sc₂Al₃O₁₂: space group Ia-3d, 80 atoms in the primitive cell, 11.74 Å³ per atom, 4.45 g/cm³", "Neighbours: Y has 8 O (4 at 2.36 and 4 at 2.44 Å). Sc has 6 O at 2.09 Å [ScO₆ octahedron, angles 85 to 95°]. Al has 4 O at 1.78 Å [AlO₄ tetrahedron, angles 99 to 115°]. O has 1 Al at 1.78 Å, 1 Sc at 2.09 Å (Al–O–Sc 126°) and 2 Y at 2.36 and 2.44 Å. The shortest Y–Al distance is 3.08 Å, Y–Sc 3.45 Å, Sc–Al 3.45 Å, Y–Y 3.78 Å and Al–Al 3.78 Å.", "Formation energy: −3.386 eV per atom, from hcp Y (space group P6_3/mmc), hcp Sc (space group P6_3/mmc), fcc Al (space group Fm-3m) and O₂ molecules.", "Magnetism: no moments survive from a start with parallel spins.", "Band gap (revPBE+D3): 4.53 eV, direct, at Γ."]}, "run_times": {"this_calculation": ["The learned potential PET-MAD, first guess at the structure, which DFT may not use (80 atoms): 20 s on 4 vCPUs (AMD EPYC).", "revPBE+D3 single point, 2 runs (80 atoms): 13 s (4×4×4 k-mesh) and 17 s (3×3×3 k-mesh, spin-polarised) on 16 vCPUs (AMD EPYC).", "revPBE+D3 relaxation (80 atoms, 3×3×3 k-mesh, 5 steps): 17 s on 16 vCPUs (AMD EPYC).", "revPBE+D3 single point with band energies, 3 runs (80 atoms, 3×3×3 k-mesh): from 9 s (bands at 2 k-points) to 14 s (bands at 8 k-points) on 16 vCPUs (AMD EPYC), summing to 36 s.", "s-dftd3, D3 dispersion energies at several volumes (80 atoms): 1 s on 4 vCPUs (AMD EPYC).", "Together these used 24 vCPU-minutes."]}}